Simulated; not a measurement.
{"formula": "PbCrO4", "space_group": "P2_1/c", "property": "the gap and the moments in a hybrid functional", "method": {"name": "a hybrid functional, starting from the crystal as relaxed in r²SCAN", "program": "dft", "settings": {"hybrid": "r2SCANh"}, "run_in": "r²SCANh", "as_run": ["The DFT code calculated the crystal as relaxed in r²SCAN, with no atom moved, in r²SCANh, which has 10% exact exchange at every range, with the rest of exchange and correlation from r²SCAN."], "in_general": "Bands and any moments are made self-consistent in the hybrid from the ground state's magnetic order, with atoms held and without spin–orbit coupling. The less a crystal screens, the more exact exchange it needs. In our tests against 125 nonmagnetic solids' measured gaps, HSE06 was mostly nearer where PBE0 gave under 5 eV, which averaged 0.5 too wide. PBE0 was nearer above. Beyond 6.5 eV both fell short. The DFT code gives the levels and the moments, and our own scripts find the band edges among them.", "caveats": ["Spin–orbit coupling, which is left out, may narrow this gap. In our tests on 186 insulators with lead, pooled over methods from PBE and r²SCAN to hybrids and G₀W₀, it took 0.3 eV off the gap in the median, and up to 1.4."]}, "notes": ["The DFT code calculated the crystal as relaxed in r²SCAN, with no atom moved, in r²SCANh, which has 10% exact exchange at every range, with the rest of exchange and correlation from r²SCAN."], "structure": {"cell": {"a": 6.805, "b": 7.437, "c": 8.741, "beta": 127.18}, "sites": [["Pb", "4e", 0.1803, 0.1406, 0.2825], ["Cr", "4e", 0.3206, 0.6649, 0.2013], ["O", "4e", 0.1437, 0.6556, 0.6267], ["O", "4e", 0.1936, 0.509, 0.2486], ["O", "4e", 0.3472, 0.5995, 0.0333], ["O", "4e", 0.3983, 0.2113, 0.1125]], "relaxed_in": "r²SCAN", "starting_structure": "a measured one from the Crystallography Open Database"}, "values": {"band_gap_by_r²SCANh_in_eV": 2.71}, "notes_on_the_results": {"notes": ["Band gap (r²SCANh): 2.71 eV, indirect, from a point near k = (0.45, 0, −0.29) to the zone-boundary point k = (0.5, 0, 0). At their nearest, the two edges' k-points lie 0.30 Å⁻¹ apart. The least direct gap is 2.80 eV, at a point near k = (0.48, 0.01, −0.17). Spin–orbit coupling, which is left out, may narrow this gap. In our tests on 186 insulators with lead, pooled over methods from PBE and r²SCAN to hybrids and G₀W₀, it took 0.3 eV off the gap in the median, and up to 1.4. r²SCAN's own gap is 2.06 eV, and its least direct gap is 2.14 eV. Here k is in the reciprocal axes of the conventional cell."]}, "run_times": {"this_calculation": ["r²SCANh single point with band energies (24 atoms, 36 k-points, bands at 6 k-points): 6.1 min on 16 vCPUs (Intel Xeon)."]}}